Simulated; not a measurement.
{"formula": "TaAsO4", "space_group": "C2/m", "property": "refractive index and optical absorption", "method": {"name": "r²SCAN+rVV10 by independent particles, moved to HSE06's gap, without excitons, local fields, phonons or spin–orbit coupling", "program": "dft", "known_error": "In our tests on 54 crystals with direct gaps over 1.2 eV, it missed the refractive index measured below the gap by 3% on average, while Abbe numbers were about a quarter too high, and absorption near the edge was often only half the measured."}, "notes": ["Local fields would lower the index and the absorption most for light polarised perpendicular to its layers. In our tests on four layered semiconductors, that index less the one within the layers was 0.2 to 0.6 too high, so a large birefringence may be half the real one, and a small one many times too small or of the wrong sign.", "The onsets share the error of HSE06's gap. In our tests on 35 oxides of early transition metals to which it gave over 4 eV, HSE06's gap was always wider than the measured one, mostly an edge of absorption, by 1.0 eV on average.", "Coordinates of k are in the reciprocal axes of the conventional cell.", "The remaining notes are on the crystal's structure and ground state.", "In a wide-gap oxide of Ti, V, Nb, Ta, Mo or W, the gap in r²SCAN+rVV10 is typically 0 to 15% below the measured edge of absorption, by our tests."], "structure": {"cell": {"a": 7.962, "b": 6.381, "c": 6.88, "beta": 107.61}, "sites": [["Ta", "4i", 0.1964, 0, 0.0593], ["As", "4i", 0.3386, 0, 0.6836], ["O", "4i", 0.0103, 0, 0.1843], ["O", "4i", 0.4352, 0, 0.2608], ["O", "8j", 0.1935, 0.3135, 0.1295]], "relaxed_in": "r²SCAN+rVV10", "starting_structure": "a calculated one from the Alexandria database"}, "values": {"refractive_index_at_long_wavelengths": 2.03, "electronic_permittivity": 4.14, "refractive_index_at_589_nm": 2.08, "refractive_index_at_589_nm_by_polarisation": {"nearly perpendicular to the ab plane": 1.99, "along b": 2.05, "at 3° from a": 2.2}, "birefringence_at_long_wavelengths": 0.195, "birefringence_at_589_nm": 0.213, "abbe_number": 29, "onset_of_direct_absorption_at_1_per_μm_eV": 4.76, "onset_above_band_gap_eV": 0.05, "onset_of_direct_absorption_at_10_per_μm_eV": 4.92, "direct_absorption_at_589_nm_per_μm": 0, "efficiency_of_an_ideal_solar_cell_0.5_μm_thick_by_direct_absorption_percent": 0.0}, "ground_state": {"method": "r²SCAN+rVV10", "program": "dft", "energy_above_hull_meV_per_atom": 43, "magnetic_order": "none"}, "notes_on_the_results": {"notes": ["Every transition is moved up by 0.96 eV, which makes the least direct gap 4.76 eV, as in HSE06. The band gap in HSE06 is 4.71 eV, and without phonons nothing is absorbed between the two.", "The transition across r²SCAN+rVV10's least direct gap, at a point near k = (0.6, 0.03, −0.18), is weak: its Kane energy 2|p|²/m is 0.74 eV, as a mean over polarisations. The first transition at that point whose mean Kane energy is 1 eV or more lies 2.09 eV higher.", "Some polarisation reaches 1 per μm at 4.76 eV, and at 4.89 eV all of them do, a spread of 0.13 eV. The first polarisation lies along b and the last along a, 90° apart.", "Up to 12 eV, the mean ε₂, smoothed by 0.1 eV, has peaks of 5.4 at 6.8 eV, 5.5 at 7.7 eV and 4.2 at 10.5 eV.", "The remaining notes are on the crystal's structure and ground state.", "Another structure of this formula, one built by analogy with a form of BiTaO₄, in space group P-1, lies 18 meV per atom below the crystal."]}, "run_times": {"this_property": ["HSE06 single point with band energies (12 atoms, 45 k-points, bands at 9 k-points): 14 s on 16 vCPUs (AMD EPYC).", "r²SCAN+rVV10 single point with independent-particle optics (12 atoms, 128 k-points, 99 bands, k·p interpolation between the k-points): 53 s on 4 vCPUs (AMD EPYC).", "r²SCAN+rVV10 single point with independent-particle optics (12 atoms, 128 k-points, 1 k-point for the optics, 32 empty bands): 23 s on 4 vCPUs (AMD EPYC).", "Together these used 8.8 vCPU-minutes."]}}